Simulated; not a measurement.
{"formula": "TiTaB4", "space_group": "I-4m2", "property": "optical response and colour of a metal", "method": {"name": "r²SCAN", "program": "dft", "known_error": "In our tests on 21 metals, its reflectance near 633 nm missed the measured one by 4 percentage points in the median, but by 19 to 28 in copper, TiN and AuAl₂, and in an earlier test by 38 in VN."}, "notes": ["The spectrum is that of independent particles, without local fields or spin–orbit coupling. The free electrons' damping isn't calculated, but taken as 0.1 eV. The transitions between bands are smeared by 0.1 eV, and their lifetimes, which would smooth peaks and dips, are left out.", "A reflectance is a flat surface's at normal incidence, and the colour is that of its mirror reflection in daylight. They and ε are means over polarisations. The film is free-standing and has that mean ε, and the sunlight is AM1.5G. The sphere is far smaller than the wavelength, and a value for a range is a mean over photon energy.", "The lowest plasmon is taken as the first energy at which ε₁ rises through zero with an ε₂ under 2, or under 5 if that zero is sharp. The strongest peak of energy loss can lie far higher. Over 8 eV ε₁ often grazes zero, so the plasmon can be many eV wide, and another zero could have counted. Its energy hasn't been tested against measurement."], "values": {"unscreened_plasma_energy_of_free_electrons_eV": 6.3, "least_unscreened_plasma_energy_over_polarisations_eV": 5.85, "polarisation_of_plasmon_and_onset": "across c", "lowest_plasmon_eV": 23.58, "interband_onset_eV": null, "reflectance_percent": {"450 nm": 43, "550 nm": 50, "633 nm": 61, "650 nm": 64}, "permittivity_at_633_nm": {"ε1": -7.5, "ε2": 12}, "interband_ε2": {"0.5 eV": 84, "0.75 eV": 54, "1 eV": 41, "1.25 eV": 29, "1.5 eV": 20, "2 eV": 11, "3 eV": 12, "5 eV": 8.4}, "plasmonic_quality_−ε1/ε2_at_633_nm": 0.63, "colour_CIELAB": {"L*": 77, "a*": 5, "b*": 9, "C*": 10}, "sunlight_absorbed_by_an_opaque_piece_percent": 34, "daylight_through_a_10_nm_film_percent": 35, "width_of_hyperbolic_range_eV": 0.0, "absorption_of_a_small_sphere_in_water_um2_per_um3": {"400 to 700 nm": 20, "700 to 1350 nm": 3.9}, "mean_interband_ε2_from_800_to_2500_nm": 43}, "structure": {"cell": {"a": 3.148, "c": 10.633}, "sites": [["Ti", "2a", 0, 0, 0], ["Ta", "2c", 0, 0.5, 0.25], ["B", "4e", 0, 0, 0.4184], ["B", "4f", 0, 0.5, 0.6652]], "relaxed_in": "r²SCAN", "starting_structure": "a calculated one from the Alexandria database"}, "ground_state": {"method": "r²SCAN", "program": "dft", "energy_above_hull_meV_per_atom": 23, "magnetic_order": "none"}, "notes_on_the_results": {"notes": ["The free electrons' plasma energy is 6.30 eV (6.5 across c and 5.8 along c). The plasmon is given for light polarised across c, where the crystal conducts best. That polarisation's ε₁ first rises through zero at 2.69 eV, but with an ε₂ of 12 that is too damped to count as a plasmon. The lowest zero that is sharp, or has little loss, is the plasmon at 23.58 eV.", "For light polarised across c, the ε₂ of the transitions between bands is already over 1 at 0.3 eV, the lowest energy that is looked at, so no onset is given. A clear window, in which it stays under 1 just above the plasmon, is looked for only where the plasmon lies under 5 eV.", "At 633 nm, depending on the polarisation, it reflects 63% across c and 57% along c, a contrast of 6 points.", "The absorption of a small sphere of it in water has no strong, clear peak between 0.5 and 5 eV, but rises to 47 μm² per μm³ by 5 eV. The sphere's plasmon needs ε₁ near −3.5 and a small ε₂.", "From 6.78 eV to 7.26 eV, ε₁ is negative for one polarisation and positive for another, and that is the widest of several such stretches. But to count as hyperbolic it has to be larger in size than ε₂ in both, and no such range is 0.05 eV wide. Within that stretch it comes nearest at 6.96 eV, where ε is −0.81 + 8.9i across c and 1.2 + 9.2i along c.", "The remaining notes are on the crystal's structure and ground state.", "Another structure of this formula, one from Alexandria in space group Immm, lies 19 meV per atom below the crystal."]}, "run_times": {"this_property": ["r²SCAN single point with independent-particle optics (6 atoms, 1,125 k-points, 51 bands, k·p interpolation between the k-points): 35 s on 4 vCPUs (Intel Xeon)."]}}